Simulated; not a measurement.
{"formula": "HfZr2Co2", "space_group": "P4/mbm", "property": "altermagnetism and spin splitting", "method": {"name": "r²SCAN", "program": "The DFT code and BoltzTraP2 26.3.1", "known_error": "Its classing of a given order agreed with a second analysis for all 137 antiferromagnets in our tests, and r²SCAN overstated the largest splitting by 40% in the one metal that we set against photoemission (Yang et al., arXiv:2405.12575)."}, "notes": ["The remaining notes are on the crystal's structure and ground state.", "r²SCAN puts the magnetic metals Cr, Fe and Co too low in energy beside many of their compounds, so one that has been made can seem unstable, most of all where that element is among its competing phases.", "r²SCAN can give a metal moments that are too large, or that the real one lacks, and can choose the wrong order."], "values": {"is_altermagnet": true, "largest_spin_moment_within_a_sphere_μB": 1.14, "wave_type": "d", "mean_splitting_in_the_top_1_eV_of_filled_states_eV": 0.049, "mean_splitting_in_the_bottom_1_eV_of_empty_states_eV": 0.055, "largest_splitting_in_those_filled_states_eV": 0.327, "largest_spin_polarisation_of_a_current_percent": 5, "is_clearly_below_other_sorts_of_order": null, "best_other_order_less_best_altermagnet_meV_per_magnetic_atom": 14}, "structure": {"cell": {"a": 7.295, "c": 3.291}, "sites": [["Hf", "2a", 0, 0, 0], ["Zr", "4h", 0.1635, 0.6635, 0.5], ["Co", "4g", 0.3686, 0.8686, 0]], "relaxed_in": "r²SCAN", "starting_structure": "a calculated one from the Alexandria database"}, "ground_state": {"method": "r²SCAN", "program": "dft", "energy_above_hull_meV_per_atom": 161, "magnetic_order": "antiferromagnetic"}, "notes_on_the_results": {"notes": ["In the calculated order, spins are parallel out to 3.29 Å, and opposed in all of the Co–Co pairs at 4.04 Å and in none at 4.26 Å. The real crystal's pattern can be another.", "It is an altermagnet, of d-wave type. No translation or inversion takes one spin's atoms to the other's, but a fourfold rotation does. So the two spins' bands are split, with a sign that changes across two surfaces through Γ. Of the orders that were searched, the best that isn't an altermagnet lies 14 meV per Co higher. That compares the best order of each sort on the structure and k-points of the search's rougher runs, and so leaves out what each gains by relaxing. An order that alternates from cell to cell is no altermagnet. For each of the 5 distinct ways to double the cell, the one that is most like this order was also run, with no atom moved from this order's own relaxed structure. The lowest of those, which alternates across the (110) planes, lies 18 meV per Co higher. The energy that is given for the best other order counts the lowest of the doubled cells too.", "The splittings leave out spin–orbit coupling, and are between each band and the same band of the other spin at its k-point. A mean splitting is over a mesh of 1,009 k-points that is skewed to keep off the planes where symmetry allows no splitting. The largest splitting found in the top 1 eV of the filled states is 0.33 eV, between −0.63 and −0.30 eV from the Fermi level, at a point near k = (0.29, 0.29, 0.5). Bands are paired in order of energy, which understates a splitting where they cross. By BoltzTraP2, at 300 K and with one relaxation time for both spins, a current is polarised by up to 5%, one way along [1 1 0] and the other way along [1 −1 0]. Here k is in the reciprocal axes of the conventional cell."]}, "run_times": {"this_property": ["r²SCAN single point with band energies (10 atoms, 500 k-points, bands at 504 k-points, spin-polarised): 65 s on 16 vCPUs (Intel Xeon).", "BoltzTraP2, band interpolation and Boltzmann transport for one spin (10 atoms, 10 bands, 208 irreducible k-points): 3 s on 16 vCPUs (Intel Xeon).", "r²SCAN single point, 9 runs (spin-polarised): from 16 s (10 atoms, 320 k-points) to 2.6 min (20 atoms, 160 k-points) on 16 vCPUs, summing to 10 min.", "Together these used 3.0 vCPU-hours."]}}